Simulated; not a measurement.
{"formula": "CrZrO4", "space_group": "P2/c", "property": "lattice thermal conductivity", "of": {"temperature_K": 300}, "method": {"name": "the phonons' Boltzmann equation with three-phonon, four-phonon and isotope scattering but none by spins, and wave-like tunnelling between branches, on forces from r²SCAN+U", "program": "The DFT code, phono3py 4.13 and FourPhonon 1.3, with our own scripts for the force constants", "known_error": "In our test of r²SCAN near 300 K on 44 crystals that are bonded in three dimensions, it lay typically 13% above single crystals' measured values and 50% above polycrystals', and one in ten was off by a factor of 2. None of those was a metal or a magnet, or held hydrogen."}, "notes": ["The crystal is taken as perfectly ordered, and any mixing of its elements on one kind of site, as in a solid solution, would usually lower the conductivity, and greatly if their masses differ widely.", "The conductivity is a mean over directions, for the perfect lattice as it is at 0 K, whether or not that survives to this temperature.", "The force constants were fitted to the forces in 58 randomly displaced supercells, with Born charges found by perturbation theory with PBEsol+U, on the crystal as relaxed in that, with a U of 2.8 eV on Cr.", "The forces are those of the antiferromagnetic state that was calculated, at 0 K. Heat that the spins carry is left out, and so is their scattering of phonons. That scattering would lower the lattice's part, above all where the spins are disordered. In our test at 300 K, MnF₂, MnO and MnTe, and NiO and Fe₂O₃ with a U, came out at 0.7 to 1.4 times their measured conductivities, but Cr₂O₃ at 3.4 times.", "The strongest bonds set the cubic forces' share, which says little of a loosely held atom.", "The carriers' medians are weighted by the heat that each mode carries, and that of the free path needn't be the product of the other two. These medians follow whichever modes still carry the heat, so more scattering can raise them.", "Branches are counted from the lowest at each wavevector.", "The phonons' mesh has 729 wavevectors, and a listed mode's share of the heat is that of all its equivalent wavevectors together. The modes nearest Γ also stand for the longer waves that the mesh misses, so their shares, and those of the lowest frequencies, depend on the mesh.", "Tunnelling between branches is in the conductivity, and is left out of the shares of the heat and of the medians.", "An element's sites are numbered in the order in which the structure lists them.", "The heat capacity and the diffusivity too are the vibrations' alone.", "Wavevectors q are in the reciprocal axes of the conventional cell.", "The remaining notes are on the crystal's structure and ground state.", "r²SCAN+U can choose the wrong magnetic order, or give one to a crystal that really has none."], "values": {"conductivity_W_per_m_K": 9.5, "conductivity_by_axis_W_per_m_K": {"a": 10, "b": 6.9, "c": 10}, "principal_conductivities_W_per_m_K": [6.9, 8.8, 13], "isotopically_pure_conductivity_W_per_m_K": 9.6, "conductivity_in_100_nm_grains_W_per_m_K": 6.6, "conductivity_by_axis_within_one_100_nm_grain_W_per_m_K": {"a": 7.1, "b": 5.1, "c": 7.3}, "frequency_below_which_heat_is_carried_in_100_nm_grains_cm-1": {"50%": 127, "90%": 364}, "percent_of_heat_by_the_lowest_three_branches_in_100_nm_grains": 61, "lattice_thermal_diffusivity_mm2_per_s": 3.2, "isochoric_heat_capacity_MJ_per_m3_K": 2.97, "heat_carriers": {"median_free_path_nm": 30, "median_speed_km_per_s": 4.0, "median_lifetime_ps": 6.1, "percent_of_heat_capacity_that_carries_half_the_heat": 0.95}, "frequency_below_which_heat_is_carried_cm-1": {"50%": 96, "90%": 298}, "percent_of_heat_by_frequency_cm-1": {"0 to 50": 15, "50 to 100": 37, "100 to 150": 19, "150 to 200": 8, "200 to 250": 6, "250 to 300": 4, "300 to 350": 2, "350 to 400": 2, "400 to 450": 1, "over 450": 4}, "percent_of_heat_by_branch": {"1": 19, "2": 29, "3": 24, "4": 3, "5": 4, "6": 2, "7 to 36": 19}, "modes_that_carry_the_most_heat": [{"branch": 3, "at": "q = (1/9, 0, 0)", "equivalent_wavevectors": 2, "frequency_cm-1": 68, "speed_km_per_s": 8.6, "lifetime_ps": 32, "percent_of_heat": 4.6}, {"branch": 3, "at": "q = (0, 0, 1/9)", "equivalent_wavevectors": 2, "frequency_cm-1": 65, "speed_km_per_s": 8.5, "lifetime_ps": 30, "percent_of_heat": 4.1}, {"branch": 3, "at": "q = (0, 1/9, 1/9)", "equivalent_wavevectors": 4, "frequency_cm-1": 83, "speed_km_per_s": 7.8, "lifetime_ps": 9.6, "percent_of_heat": 1.9}, {"branch": 2, "at": "q = (0, 0, 1/9)", "equivalent_wavevectors": 2, "frequency_cm-1": 33, "speed_km_per_s": 4.3, "lifetime_ps": 50, "percent_of_heat": 1.8}, {"branch": 2, "at": "q = (1/9, 1/9, 0)", "equivalent_wavevectors": 4, "frequency_cm-1": 50, "speed_km_per_s": 4.6, "lifetime_ps": 26, "percent_of_heat": 1.8}, {"branch": 2, "at": "q = (1/9, 0, 0)", "equivalent_wavevectors": 2, "frequency_cm-1": 35, "speed_km_per_s": 4.3, "lifetime_ps": 45, "percent_of_heat": 1.7}, {"branch": 2, "at": "q = (1/9, 0, −1/9)", "equivalent_wavevectors": 2, "frequency_cm-1": 47, "speed_km_per_s": 4.4, "lifetime_ps": 49, "percent_of_heat": 1.7}, {"branch": 3, "at": "q = (1/9, 1/9, 0)", "equivalent_wavevectors": 4, "frequency_cm-1": 86, "speed_km_per_s": 7.8, "lifetime_ps": 8.2, "percent_of_heat": 1.6}], "heat_capacity_weighted_anharmonic_linewidth_percent_of_frequency": 1.9, "cubic_forces_at_classical_thermal_displacements_percent_of_harmonic": 13, "four_phonon_percent_of_heat_carrying_phonons_scattering": 3, "tunnelling_percent_of_conductivity": 6}, "structure": {"cell": {"a": 4.8, "b": 5.145, "c": 5.019, "beta": 97.66}, "sites": [["Cr", "2e", 0, 0.1835, 0.25], ["Zr", "2f", 0.5, 0.7279, 0.25], ["O", "4g", 0.2431, 0.0571, 0.0174], ["O", "4g", 0.2556, 0.4227, 0.4031]], "relaxed_in": "r²SCAN+U (U = 1 eV on Cr)", "starting_structure": "a calculated one from the Alexandria database"}, "ground_state": {"method": "r²SCAN+U", "program": "dft", "energy_above_hull_meV_per_atom": 68, "magnetic_order": "antiferromagnetic"}, "notes_on_the_results": {"notes": ["The direction of the lowest principal value lies along b.", "The conductivity would be 3% higher without four-phonon scattering, and unchanged in the relaxation-time approximation.", "Our own correction for the longest sound waves, which phono3py's mesh samples poorly, gives 14% of the conductivity.", "The grains' walls are taken to scatter every phonon. The conductivity in grains includes 0.55 W/(m K) of tunnelling, which was calculated again with the walls' scattering added to the modes' widths. The values by axis within one grain include tunnelling.", "Tunnelling isn't calculated again for the mean values without four-phonon scattering and with one isotope of each element, but is held at 0.55 W/(m K).", "By the fitted force constants, the lowest optical mode at Γ is 135 cm⁻¹, with 66% of its kinetic energy on Zr and 29% on Cr; and the lowest mode of the waves that double the cell, at q = (0, 1/2, 0), is 82 cm⁻¹, moving the atoms mostly along c, with 50% of its kinetic energy on Cr, 34% on Zr and 16% on O (15% on O1). A mode can be low because its atoms are heavy, so these shares needn't show which atom is held most loosely. But a separate calculation by frozen waves gave 64 cm⁻¹ for the lowest mode of the waves that double the cell. So at least one of the two calculations is off there, and the conductivity may be too.", "A separate calculation of its harmonic spectrum, by frozen waves, found no imaginary mode at its own wavevectors.", "The remaining notes are on the crystal's structure and ground state.", "In our tests on oxides of tetravalent or pentavalent Cr, so narrow a gap in r²SCAN with a U was typically a quarter of HSE06's. So it may be several times too narrow, though the only one that we could set against measurement was too wide."]}, "run_times": {"this_property": ["Drawing of randomly displaced supercells: 2 s on 4 vCPUs (AMD EPYC).", "r²SCAN+U single point, 62 runs (spin-polarised): from 38 s (72 atoms, 12 k-points) to 4.6 min (120 atoms, 12 k-points) on 16 vCPUs, summing to 1.9 h.", "PBEsol+U single point, 4 runs (24 atoms, spin-polarised): from 15 s (24 k-points, light settings) to 22 s (48 k-points) on 4 vCPUs (Intel Xeon), summing to 71 s.", "PBEsol+U single point, 2 runs (24 atoms, spin-polarised): 15 s (168 k-points) and 26 s (192 k-points) on 16 vCPUs (Intel Xeon).", "PBEsol+U search for the lowest filling of the orbitals, 2 runs (24 atoms, 12 k-points, spin-polarised, light settings): 10 to 74 s each on 4 vCPUs (Intel Xeon).", "PBEsol+U relaxation (24 atoms, 72 k-points, spin-polarised, 7 steps): 21 s on 16 vCPUs (Intel Xeon).", "PBEsol+U single point with band energies, 2 runs (24 atoms, 168 k-points, spin-polarised): 26 s (bands at 29 k-points) and 35 s (bands at 178 k-points) on 16 vCPUs (Intel Xeon).", "PBEsol+U DFPT permittivity and Born charges with their ground state (24 atoms, 168 k-points, further k-points of its own for the field's response, spin-polarised): 3.4 min on 16 vCPUs (Intel Xeon).", "phono3py and FourPhonon, phonon Boltzmann transport with three-phonon scattering and randomly sampled four-phonon processes, after a fit of force constants to given forces (12 atoms, 729 three-phonon q-points): 8.6 min on 16 vCPUs (AMD EPYC).", "Together these used 34 vCPU-hours."]}}